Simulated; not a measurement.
{"formula": "CaCuPtO4", "space_group": "C2/c", "property": "magnetic ground state among collinear orders", "method": {"name": "r²SCAN", "program": "dft", "known_error": "On insulators without a U in our tests, it told rightly whether a magnet has a net moment or is an antiferromagnet in 124 of 135, missed measured ordered moments by 0.4 μB on average, and gave an order to 9 of 22 that really have none. Its competing phases and elements may have used any of our builds. Put on one zero, their energies agreed within 0.13 meV per atom in nine of ten, but about one magnetic run in fifty ended in another state."}, "notes": ["The moments are spins alone, and a site's is that within a sphere whose radius is about 0.4 of its atom's shortest bond.", "A label such as O2 counts that element's sites, in the structure's order.", "The values with spin–orbit coupling rest on a further run, with no atom moved and the spins started along c. All the others leave it out.", "r²SCAN binds monovalent Cu in oxides too weakly against divalent Cu and the metal, by about 0.1 eV for each Cu atom in our test against measurement. So it makes Cu₂O unstable against CuO and Cu, though the real one is stable."], "caution": "Some of these results are doubtful; see the notes after them.", "values": {"magnetic_order": "antiferromagnetic", "kind_of_order_is_decided_in_this_method": true, "net_moment_μB_per_formula_unit": 0.0, "site_moments_μB": {"Cu": [0.62, -0.62], "O2": [0.16, -0.16]}, "with_spin_orbit": {"sizes_of_spin_moments_μB": {"Cu": 0.62, "O": {"from": 0.0, "to": 0.16}}}, "without_it_on_the_same_k_points": {"sizes_of_spin_moments_μB": {"Cu": 0.62, "O": {"from": 0.0, "to": 0.16}}}, "list_of_orders": [{"order": "the ground state's order (spins opposed in none of the Cu–Cu pairs at 2.86 Å, 2/3 at 5.86 Å and half at 6.07 Å)", "energy_meV_per_magnetic_atom": -1.1}, {"order": "spins opposed in none of the Cu–Cu pairs at 2.86 Å, 2/3 at 5.86 Å and all at 6.07 Å", "energy_meV_per_magnetic_atom": -0.7}, {"order": "parallel spins", "energy_meV_per_magnetic_atom": 0}, {"order": "spins opposed in half of the Cu–Cu pairs at 2.86 Å, half at 5.86 Å and all at 6.07 Å", "energy_meV_per_magnetic_atom": 4.0}, {"order": "spins opposed in all of the Cu–Cu pairs at 2.86 Å, 1/3 at 5.86 Å and all at 6.07 Å", "energy_meV_per_magnetic_atom": 16.0}]}, "structure": {"cell": {"a": 6.907, "b": 9.98, "c": 5.72, "beta": 122.92}, "sites": [["Ca", "4e", 0, 0.3977, 0.25], ["Cu", "4a", 0, 0, 0], ["Pt", "4c", 0.25, 0.25, 0], ["O", "8f", 0.0747, 0.2486, 0.582], ["O", "8f", 0.234, 0.0484, 0.9283]], "relaxed_in": "r²SCAN", "starting_structure": "a calculated one from the Alexandria database"}, "ground_state": {"method": "r²SCAN", "program": "dft", "energy_above_hull_meV_per_atom": 51}, "notes_on_the_results": {"notes": ["By their coarse meshes of k-points, the list's energies can be several meV off.", "The crystal's relaxation began in space group Imma with 14 atoms in the primitive cell, and didn't keep that symmetry.", "Spins are parallel out to 5.72 Å, and opposed in 2/3 of the Cu–Cu pairs at 5.86 Å and in half at 6.07 Å. The spins form alternating (110) layers, 5.0 Å apart.", "This is the lowest state found from 23 collinear starts. The list's distances and energies, per Cu, are from rougher runs with fewer k-points, on one structure close to the final one. With the two compared states relaxed and with the full k-points, this state lies 1.1 meV per Cu below parallel spins. The list leaves out further states.", "Parallel spins end 252 meV per Cu lower from a later start than from their first one, which may come from another structure, other moments or another filling of the orbitals.", "Without a U, the gap in r²SCAN of a compound with moments on an open d shell can be several times too narrow."]}}